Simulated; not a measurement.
{"formula": "Fe2AsP", "space_group": "Pmc2_1", "property": "magnetocrystalline anisotropy and orbital moments", "method": {"name": "r²SCAN with spin–orbit coupling, in the projected form, by second variation, summed by tetrahedra, without the spins' canting", "program": "dft", "known_error": "On 20 ferromagnetic metals in our tests, given their measured structures and orders, it had the measured easy direction for 16 and the anisotropy constant within a factor of two for 10, but another order can reverse its sign. r²SCAN has no unique form for spins that can tilt. On 60 random magnets with small cells, in the DFT code but with smearing, older PAW data and coarser k-meshes, the spin–orbit part in its multicollinear form, which we trust less, differed from the projected form's by a median of 21%, and had the other sign for 6."}, "notes": ["The anisotropy is for 0 K, and includes the dipolar energy. We haven't tested the orbital moments against measurements.", "The remaining notes are on the crystal's structure and ground state.", "r²SCAN puts the magnetic metals Cr, Fe and Co too low in energy beside many of their compounds, so one that has been made can seem unstable, most of all where that element is among its competing phases.", "r²SCAN can give a metal moments that are too large, or that the real one lacks, and can choose the wrong order."], "values": {"anisotropy_constant_MJ_per_m3": 0.2, "anisotropy_energy_meV_per_magnetic_atom": 0.031, "easy_axis": "a", "hard_axis": "b", "direction_is_clear_of_the_k_point_error": true, "orbital_moments_μB": {"spins along a": {"Fe1": 0.037, "Fe2": 0.036}, "spins along c": {"Fe1": 0.037, "Fe2": 0.043}}}, "structure": {"cell": {"a": 3.192, "b": 5.926, "c": 5.351}, "sites": [["Fe", "2a", 0, 0.0419, 0.0002], ["Fe", "2b", 0.5, 0.4442, 0], ["As", "2a", 0, 0.3214, 0.6936], ["P", "2b", 0.5, 0.1747, 0.2921]], "relaxed_in": "r²SCAN", "starting_structure": "a calculated one from the Materials Project"}, "ground_state": {"method": "r²SCAN", "program": "dft", "energy_above_hull_meV_per_atom": 50, "magnetic_order": "antiferromagnetic"}, "notes_on_the_results": {"notes": ["In the calculated order, spins are opposed in all of the Fe1–Fe1 pairs at 2.72 Å and in all of the Fe2–Fe2 pairs at 2.76 Å. An element's sites are numbered as they come in the structure. The real crystal's pattern can be another.", "Spin–orbit coupling is added to the collinear state by second variation. In r²SCAN the spin moments within atomic spheres are Fe1 ±1.60, Fe2 ±1.64 μB.", "The easiest direction is a. Spins along c cost 0.0309 meV per magnetic atom more, and along b, the hardest, 0.0811. The barrier between the first two is K = 0.196 MJ/m³, to within about 0.084 from the k-points and how they are summed.", "In meV per magnetic atom, the energy along c less that along a is made of +0.0122 from spin–orbit coupling in second variation with smearing, +0.0020 from removing the smearing and +0.0167 from the dipolar fields between the atoms (without a sample's shape). Half the change in each element's spin–orbit energy is Fe −0.0024, As +0.0138, P −0.0009. That splits what two elements cause together equally between them, and would add up to the first part if second order were exact.", "Orbital moments are means over a site's atoms, projected on orthogonalised (Löwdin) atomic orbitals, in second variation, and positive where parallel to the atom's spin.", "The dipolar part is summed over the spin density of the run without spin–orbit coupling. It leaves out each atom's field on itself, taking an atom to be all the points that lie nearest to it.", "In its projected form, r²SCAN sees the spin density only along the direction that is being tested, so a tilt of the spins away from that direction has no exchange field. Symmetry lets the spins cant when they lie along some of these directions. The projected form leaves out the energy of that canting, which can exceed the whole anisotropy, and reverse its sign.", "The finest k-mesh has 3,456 points. The directions' energies are summed on it by tetrahedra, which have no smearing but converge more slowly with the k-mesh. The density, the spin and orbital moments and the elements' shares have a Gaussian smearing of 0.1 eV. The PAW data and the cutoff, of 561 eV, are the defaults of the DFT code."]}, "run_times": {"this_property": ["r²SCAN single point (8 atoms, 432 k-points, spin-polarised): 1.9 min on 4 vCPUs (Intel Xeon).", "NumPy and SciPy, dipolar sum over the spin density: 6 s on 4 vCPUs (Intel Xeon).", "r²SCAN single point with force-theorem magnetic anisotropy, continued from the converged state (8 atoms, 432 k-points, 3,456-point k-mesh for the non-self-consistent bands, spin-polarised): 17 min on 4 vCPUs (Intel Xeon).", "Together these used 76 vCPU-minutes."]}}